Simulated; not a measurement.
{"formula": "Bi3O5", "space_group": "P-1", "property": "point defect", "of": {"defect": "O vacancy", "site_is_one_of": [["O", "2i", 0.0712, 0.3017, 0.9735], ["O", "2i", 0.096, 0.3402, 0.3839], ["O", "2i", 0.1451, -0.0024, 0.768], ["O", "2i", 0.3573, 0.7228, 0.1444], ["O", "2i", 0.3922, 0.6845, 0.5502]]}, "method": {"name": "r²SCAN supercell at one k-point, searched from several starting structures in PBEsol, corrected for its size, and set against HSE06's band edges", "program": "VASP 6.6.1, with our DFT code for the band edges and the permittivity, and pydefect 0.10.1 for the correction", "known_error": "Seven anion vacancies' levels were 0.6 eV from measured ones on average; formation energies were 0.5 eV off for Schottky and Frenkel pairs, nearly all in halides, and a like calculation of neutral oxygen vacancies was 0.8 eV off."}, "notes": ["The band edges are HSE06's, by our DFT code, 2.2 eV apart. Aligned by the mean electrostatic potential, HSE06's valence-band top lies 0.45 eV below r²SCAN's, and its conduction-band bottom 0.25 eV above r²SCAN's, whose gap is 1.49 eV with the supercell's settings. These values leave out spin–orbit coupling, which narrows the ground state's gap by 0.05 eV. Unless it is said below, a deep level stays put while those edges move, so its depth changes by that edge's shift.", "Only the nearest neighbours are listed, so longer bonds may be left out.", "The remaining notes are on the crystal's structure and ground state.", "The gap in r²SCAN is typically 20 to 30% too narrow, by our tests."], "caution": "Some of these results are doubtful; see the notes after them.", "structure": {"cell": {"a": 5.748, "b": 6.689, "c": 8.087, "alpha": 69.87, "beta": 89.49, "gamma": 67.78}, "sites": [["Bi", "1a", 0, 0, 0], ["Bi", "1b", 0, 0, 0.5], ["Bi", "2i", 0.2915, 0.4031, 0.1604], ["Bi", "2i", 0.3288, 0.3581, 0.6457], ["O", "2i", 0.0712, 0.3017, 0.9735], ["O", "2i", 0.096, 0.3402, 0.3839], ["O", "2i", 0.1451, -0.0024, 0.768], ["O", "2i", 0.3573, 0.7228, 0.1444], ["O", "2i", 0.3922, 0.6845, 0.5502]], "relaxed_in": "r²SCAN", "starting_structure": "a calculated one from the Alexandria database"}, "values": {"stable_charges": null, "transition_levels": null, "formation_energy_with_fermi_level_at_valence_band_top_eV": null, "formation_energy_with_fermi_level_in_mid_gap_eV": null}, "ground_state": {"method": "r²SCAN", "program": "our DFT code", "energy_above_hull_meV_per_atom": 64, "magnetic_order": "none"}, "notes_on_the_results": {"notes": ["The perfect crystal gains by a distortion that a defect or a carrier set off in another calculation, so it is probably unstable at 0 K, and these numbers are for the undistorted form.", "Charges from +2 to −2 were calculated, in a supercell of 64 atoms whose images lie 10.0 Å apart. There, at one mean-value k-point, away from Γ, VASP relaxed 13 defect structures with PBEsol, and then, with r²SCAN, the best at each charge that the defect held. A relaxation stops, often at its first step in the second functional, once it is predicted to gain under 4 meV more in the first or 8 meV in the second, and that gain is counted. One that runs out of steps may have up to 50 meV left. The size correction (after Kumagai and Oba) uses a static permittivity taken as 28 to 123 by axis. In our DFT code's perturbation theory with r²SCAN a polar vibration is imaginary, at 23i cm⁻¹, so the crystal has no static permittivity of its own, and that vibration is taken as real and very soft. Of the five sites that O has, only three were calculated.", "The defect's levels aren't settled, since at a charge of −2 the whole cell rearranged. Started from the same rearrangement, the perfect supercell gains nothing that matters in PBEsol, so the rearrangement is the defect's own, and reaches too far for this cell.", "The study goes on without counting those runs of the defect, so none of the numbers below is settled. That leaves no calculated state at a charge of −2, though one there may be stable. It may lie far lower, so any formation energy below may be far too high, and any charge beyond those that were calculated is a guess. As the Fermi level rises through the gap, the defect's charge goes from +2 to +1, then 0, then −1. (+2/+1) lies 0.39 eV above the valence-band top and 1.80 eV below the conduction-band bottom. (+1/0) lies 0.71 eV above the valence-band top and 1.49 eV below the conduction-band bottom. (0/−1) lies 1.18 eV above the valence-band top and 1.01 eV below the conduction-band bottom. But one of the defect's orbitals is on the border between those that move with their band edge and those that don't, which leaves its level (+2/+1) unsettled.", "At a charge of 0, one O atom nearby moves 1.2 Å, and then has 3 Bi at 2.08 to 2.41 Å, while 3 other O atoms move 0.8 to 1.1 Å, and 9 atoms have between them formed 5 Bi–O bonds of 2.24 to 2.52 Å. At a charge of −1, with one unpaired electron and 87% of the atoms' spin on six O and one Bi, one O atom nearby moves 1.3 Å, and then has 2 Bi at 2.12 to 2.21 Å, while 3 other O atoms move 0.7 to 1.1 Å, and 9 atoms have between them formed 5 Bi–O bonds of 2.21 to 2.56 Å. At a charge of +1, with one unpaired electron and 77% of the atoms' spin on five O and one Bi, one O atom nearby moves 1.2 Å, and then has 3 Bi at 2.07 to 2.45 Å, while 4 other O atoms move 0.7 to 1.0 Å, and 9 atoms have between them formed 5 Bi–O bonds of 2.25 to 2.53 Å. At a charge of +2, one O atom nearby moves 1.0 Å, and then has 2 Bi at 2.08 to 2.40 Å, while 2 other O atoms move 0.5 to 0.6 Å, and 7 atoms have between them formed 4 Bi–O bonds of 2.40 to 2.56 Å.", "Formation energy, not settled: −0.30 eV with the Fermi level in mid-gap (−1.40 eV at the valence-band top and −1.31 eV at the conduction-band bottom), with a chemical potential, counted from the element at 0 K, of −0.33 eV for O, in equilibrium with solid Bi₂O₃ from the Materials Project and solid Bi₄O₇ from the Materials Project. By these energies the crystal can't form from O₂ at 1000 K and 1 bar (−1.10 eV for O), so, of the growths that its competing phases allow, the one that needs the least of that gas is taken, whether or not it is the best. Where the energy is below zero, the defect would form until it had moved the Fermi level. These energies put the crystal 64 meV per atom above its competing phases of other formulas, so it is taken as level with them, which narrows the chemical potentials' range or fixes them.", "At a charge of −1 the defect can capture a hole from the valence-band top, which frees 1.18 eV. Its luminescence isn't settled, since with the atoms held the charge of 0 didn't stay on the defect, so these numbers are only for information. The atoms then move, by 4.5 amu^½ Å in mass-weighted distance, and give 0.85 eV to phonons, so the emission peaks at 0.33 eV. Of that relaxation, 0.18 eV is the correction for the cell's size, mostly for the ions' polarisation beyond it. The motion and its forces are only those within the cell. By the forces that set off that motion, the phonons' mean energy is 44 meV, and so the Huang–Rhys factor is 19. That makes the band 0.46 eV wide at half its height in the cold, and 0.55 eV at 300 K. The two states' parabolas cross 0.03 eV up, which is the classical barrier to capture without light. Any error in HSE06's gap passes into these energies.", "At a charge of +2 and −2 at least one starting structure didn't settle, or rearranged the whole cell, and is left out. It didn't settle on every site, so a lower one may have been missed.", "These further numbers aren't settled. A state at a charge of −2 isn't counted, since the whole cell rearranged. If it is counted, then by r²SCAN's own states, at +2, +1, 0, −1 and −2, (0/−2) lies 0.87 eV above the valence-band top. The formation energy in mid-gap is then −0.75 eV, under the conditions of growth that favour the defect most."]}, "run_times": {"this_property": ["Our DFT code, r²SCAN single point (16 atoms, 48 k-points): 14 s on 4 vCPUs (Intel Xeon).", "Our DFT code, HSE06 single point with band energies (16 atoms, 48 k-points, bands at 2 k-points): 2.3 min on 16 vCPUs (Intel Xeon).", "Our DFT code, r²SCAN single point with band energies (16 atoms, 90 k-points, bands at 4 k-points): 17 s on 16 vCPUs (Intel Xeon).", "Our DFT code, r²SCAN DFPT Γ-point phonons, permittivity and Born charges with their ground state (16 atoms, 60 k-points, further k-points of its own for the field's response): 66 s on 16 vCPUs (AMD EPYC).", "Our DFT code, r²SCAN DFPT Γ-point phonons with their ground state (16 atoms, 240 k-points): 2.1 min on 16 vCPUs (AMD EPYC).", "pydefect, finite-size charge corrections, 14 runs: 2 to 4 s each on 4 vCPUs, summing to 34 s.", "Its runs, timed or not, include those on the perfect crystal, and any on an element, but not those behind its hull of competing phases."]}}